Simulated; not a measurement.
{"formula": "FeCo4Ir", "space_group": "P4/mmm", "property": "magnetocrystalline anisotropy and orbital moments", "method": {"name": "r²SCAN with spin–orbit coupling, in the projected form, by second variation, summed by tetrahedra", "program": "dft", "known_error": "On 20 ferromagnetic metals in our tests, given their measured structures and orders, it had the measured easy direction for 16 and the anisotropy constant within a factor of two for 10, but another order can reverse its sign. r²SCAN has no unique form for spins that can tilt. On 60 random magnets with small cells, in the DFT code but with smearing, older PAW data and coarser k-meshes, the spin–orbit part in its multicollinear form, which we trust less, differed from the projected form's by a median of 21%, and had the other sign for 6. In the projected form, second variation came within 10% of self-consistent runs for 56 of the 58 of those that had both."}, "notes": ["These values belong to the calculated collinear order, which may well not be the real one, and another order would have others.", "Spin–orbit coupling is added to the collinear state by second variation. In r²SCAN the spin moments within atomic spheres are Fe 3.04, Co1 2.14, Co2 2.02, Ir 0.90 μB. The magnetic atoms are taken to be those of Fe, Co1 and Co2.", "The anisotropy field is 2K/M, the magnetic hardness is √(K/μ₀M²), and the bound on the energy product is for a coercivity as large as that field.", "With so heavy an element, second variation can be a third off a self-consistent result.", "The anisotropy is for 0 K, and includes the dipolar energy. We haven't tested the orbital moments against measurements.", "An element's sites are numbered as they come in the structure.", "The remaining notes are on the crystal's structure and ground state.", "r²SCAN puts the magnetic metals Cr, Fe and Co too low in energy beside many of their compounds, so one that has been made can seem unstable, most of all where that element is among its competing phases.", "The magnetic orders were compared without spin–orbit coupling, which is strong on Ir, and can change which is lowest.", "r²SCAN can give a metal moments that are too large, or that the real one lacks, and can choose the wrong order."], "caution": "The crystal's structure or ground state is in some doubt; see the notes after the results.", "values": {"anisotropy_constant_MJ_per_m3": 12.1, "anisotropy_energy_meV_per_magnetic_atom": 1.1, "easy_axis": "c", "direction_is_clear_of_the_k_point_error": true, "anisotropy_field_T": 16, "magnetic_hardness_parameter": 2.03, "bound_on_the_energy_product_kJ_per_m3": 738, "spin_magnetisation_T": 1.93, "orbital_moments_μB": {"spins along c": {"Fe": 0.049, "Co1": 0.062, "Co2": 0.061, "Ir": 0.161}, "spins along a": {"Fe": 0.051, "Co1": 0.072, "Co2": 0.06, "Ir": 0.169}}}, "structure": {"cell": {"a": 2.84, "c": 8.798}, "sites": [["Fe", "1a", 0, 0, 0], ["Co", "2g", 0, 0, 0.3175], ["Co", "2h", 0.5, 0.5, 0.1607], ["Ir", "1d", 0.5, 0.5, 0.5]], "relaxed_in": "r²SCAN", "starting_structure": "a calculated one from the Alexandria database"}, "ground_state": {"method": "r²SCAN", "program": "dft", "energy_above_hull_meV_per_atom": 23, "magnetic_order": "ferromagnetic"}, "notes_on_the_results": {"notes": ["The easy axis is c. Spins at right angles to it, along a, cost 1.08 meV per magnetic atom more, so K = 12.14 MJ/m³, to within about 0.34 from the k-points and how they are summed.", "In meV per magnetic atom, the energy along a less that along c is made of +1.08 from spin–orbit coupling in second variation with smearing, +0.01 from removing the smearing and −0.01 from the dipolar fields between the atoms (without a sample's shape). Half the change in each element's spin–orbit energy is Fe +0.01, Co −0.16, Ir +1.11. That splits what two elements cause together equally between them, and would add up to the first part if second order were exact.", "Orbital moments are means over a site's atoms, projected on orthogonalised (Löwdin) atomic orbitals, in second variation, and positive where parallel to the atom's spin.", "The dipolar part is summed over the spin density of the run without spin–orbit coupling. It leaves out each atom's field on itself, taking an atom to be all the points that lie nearest to it.", "In its projected form, r²SCAN sees the spin density only along the direction that is being tested, so a tilt of the spins away from that direction has no exchange field.", "The finest k-mesh has 3,888 points. The directions' energies are summed on it by tetrahedra, which have no smearing but converge more slowly with the k-mesh. The density, the spin and orbital moments and the elements' shares have a Gaussian smearing of 0.1 eV. The PAW data and the cutoff, of 627 eV, are the defaults of the DFT code.", "The remaining notes are on the crystal's structure and ground state.", "The crystal's relaxation moved far from the starting structure.", "The crystal's relaxation began in space group Pmmm with 6 atoms in the primitive cell, and ended within 0.03 Å of the higher symmetry of space group P4/mmm."]}, "run_times": {"this_property": ["r²SCAN single point (6 atoms, 486 k-points, spin-polarised): 19 s on 4 vCPUs (Intel Xeon).", "NumPy and SciPy, dipolar sum over the spin density: 4 s on 4 vCPUs (Intel Xeon).", "r²SCAN single point with force-theorem magnetic anisotropy, continued from the converged state (6 atoms, 486 k-points, 3,888-point k-mesh for the non-self-consistent bands, spin-polarised): 2.4 min on 4 vCPUs (Intel Xeon).", "Together these used 11 vCPU-minutes."]}}